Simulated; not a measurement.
{"formula": "Zn2SnO4", "space_group": "P4_122", "property": "a dopant's or impurity's charge states, levels and formation energy", "of": {"defect": "Sr on Sn's site"}, "series": ["Guests on Sn's site in Zn2SnO4 (P4_122)", "Sr on Sn's site in different crystals"], "results": {"r²SCAN": {"method": {"name": "r²SCAN supercell at one k-point, searched from several starting structures in PBEsol, corrected for its size, and set against HSE06's band edges, with the energies of the states that are stable or nearly so from a larger supercell of 280 atoms", "program": "VASP 6.6.1 for the supercells and the alignment of the band edges, and our DFT code for the host's permittivities, gap in HSE06 and competing phases, with our own scripts for the search, the relaxations and the size correction", "known_error": "As it's run here, against 16 measured levels of s and p elements on a site (12 in Si or Ge), this method was 0.09 eV off on average, or 7% of the gap (34% at worst), where guessing mid-gap is 31% off. That passed our mark. It gave no value for 2 more. The tests of the method as it's run here weren't blind: the calculation, and our rules for which values count, were refined after results on those cases had been seen, though nothing was fitted to them. Localised holes have come out as much as 0.8 eV too deep, which for Zn in Ga₂O₃ was 108% of the measured depth. Formation energies were checked only for 8 interstitial 3d metals in Si, and were 0.43 eV (16%) from measured ones on average, and mostly too low.", "formation_energies": "They are VASP's, all raised by 0.08 eV, which is our DFT code's difference from it on single points at a charge of −2, each with its own elements. That is because VASP's PAW files here are lighter."}, "values": {"host_band_gap_in_HSE06_eV": 3.27, "stable_charges": [0, -1, -2], "further_charges_may_be_stable": true, "transition_levels": [{"charges": "0/-1", "above_valence_band_eV": null, "below_conduction_band_eV": null}, {"charges": "-1/-2", "rests_on": "the carrier's orbital in the distorted cell without it, which avoids self-interaction", "above_valence_band_eV": 1.58, "below_conduction_band_eV": 1.69, "kind": "hole localised at the defect"}], "formation_energy_with_fermi_level_at_valence_band_top_eV": {"0": 5.52, "-1": 6.38, "-2": 7.96}, "formation_energy_with_fermi_level_in_mid_gap_eV": 4.69, "growth_for_these_energies": {"favours_the_defect": "most", "chemical_potentials_from_elements_at_0_K_eV": {"Sr": -5.67, "Sn": -3.41}, "in_equilibrium_with": ["the phases into which the crystal would decompose, in its place", "O₂ gas at 1000 K and 1 bar", "solid SnO₂ from the Materials Project", "solid SrSnO₃ from the Materials Project"]}, "unpaired_electrons": {"0": 0, "-1": 1, "-2": 0}, "capture_of_a_carrier": {"charge_before": -1, "captures": "electron", "zero_phonon_line_eV": 1.69, "relaxation_energy_eV": 0.79, "mean_phonon_energy_meV": 51, "huang_rhys_factor": 15.6, "classical_barrier_to_nonradiative_capture_eV": 0.25, "emission_peak_if_radiative_eV": 0.9, "emission_width_at_300_K_eV": 0.54}}, "bader_charges": {"method": "Bader's partition of r²SCAN's density in our DFT code, on VASP's structures and spins, in units of e. They are usually much smaller than formal charges.", "by_the_cell's_charge": {"+1": {"guest": 1.58, "atom_that_it_replaces": 2.53, "nearest_neighbours": [{"element": "O", "count": 5, "mean_charge": -1.13, "in_the_perfect_crystal": -1.31}]}, "0": {"guest": 1.54, "atom_that_it_replaces": 2.53, "nearest_neighbours": [{"element": "O", "count": 6, "mean_charge": -1.13, "in_the_perfect_crystal": -1.31}]}, "−2": {"guest": 1.54, "atom_that_it_replaces": 2.53, "nearest_neighbours": [{"element": "O", "count": 6, "mean_charge": -1.33, "in_the_perfect_crystal": -1.31}]}}}, "second_code": {"method": "Our DFT code repeated the stable states in r²SCAN as single points on VASP's structures and spins, with its own PAW files and its own energies of the elements. It then searched each for a lower electronic state, with the spin free and the atoms held. The structures, the band edges, any change in a larger supercell and any hydrogen-like estimate are taken from the first calculation, so those aren't checked. For a localised carrier only the closed shell at its structure was repeated, since its energy is taken from that.", "levels_above_valence_band": {"(−1/−2)": {"VASP_eV": 1.58, "dft_eV": 1.56, "difference_as_percent_of_the_gap": -0.6}}, "formation_energy_from_the_elements_in_mid_gap": {"VASP_eV": 2.35, "dft_eV": 2.44, "difference_as_percent": 3.6}, "search_by_charge": {"+1": "It found no state more than 0.05 eV lower.", "0": "It found no state more than 0.05 eV lower.", "−2": "It found no state more than 0.05 eV lower."}}}, "HSE06": {"method": {"name": "HSE06 supercell at one k-point, with the atoms relaxed from where r²SCAN left them after a search in PBEsol, and also from where the other hybrid did, and corrected for its size, with r²SCAN's changes of energy in a larger supercell of 280 atoms", "program": "Our DFT code, after the semilocal runs in VASP 6.6.1, with our own scripts for the search, the relaxations and the size correction", "known_error": "As it's run here, against 18 measured levels of s and p elements on a site (13 in Si or Ge), this method was 0.08 eV off on average, or 9% of the gap (36% at worst), and mostly too high, where guessing mid-gap is 32% off. That passed our mark. The tests of the method as it's run here weren't blind: the calculation, and our rules for which values count, were refined after results on those cases had been seen, though nothing was fitted to them. It usually binds a localised hole less deeply than the study in r²SCAN does."}, "values": {"host_band_gap_eV": 3.31, "stable_charges": null, "transition_levels": [{"charges": "+2/0", "above_valence_band_eV": null, "below_conduction_band_eV": null}, {"charges": "0/-1", "above_valence_band_eV": 1.32, "below_conduction_band_eV": 1.99}, {"charges": "-1/-2", "above_valence_band_eV": 1.4, "below_conduction_band_eV": 1.91}], "capture_of_a_carrier": {"charge_before": -1, "captures": "electron", "zero_phonon_line_eV": 1.91, "relaxation_energy_eV": 1.1, "mean_phonon_energy_meV": 48, "huang_rhys_factor": 23.2, "classical_barrier_to_nonradiative_capture_eV": 0.15, "emission_peak_if_radiative_eV": 0.81, "emission_width_at_300_K_eV": 0.63}}}, "DD-RSH-CAM": {"method": {"name": "DD-RSH-CAM supercell at one k-point, with the atoms relaxed from where r²SCAN left them after a search in PBEsol, and from its own state with a further hole, and corrected for its size, with r²SCAN's changes of energy in a larger supercell of 280 atoms", "program": "Our DFT code, after the semilocal runs in VASP 6.6.1, with our own scripts for the search, the relaxations and the size correction", "known_error": "As it's run here, against 16 measured levels of s and p elements on a site (13 in Si or Ge), this method was 0.10 eV off on average, or 10% of the gap (42% at worst), and mostly too high, where guessing mid-gap is 31% off. That passed our mark. It gave no value for 2 more. The tests of the method as it's run here weren't blind: the calculation, and our rules for which values count, were refined after results on those cases had been seen, though nothing was fitted to them. Localised holes have come out over 1 eV too deep, which for Li in MgO is over 150% of the measured depth."}, "values": {"host_band_gap_eV": 4.78, "stable_charges": null, "transition_levels": [{"charges": "+2/0", "above_valence_band_eV": null, "below_conduction_band_eV": null}, {"charges": "0/-1", "above_valence_band_eV": 2.45, "below_conduction_band_eV": 2.32}, {"charges": "-1/-2", "above_valence_band_eV": 2.73, "below_conduction_band_eV": 2.05}], "capture_of_a_carrier": {"charge_before": -1, "captures": "hole", "zero_phonon_line_eV": 2.45, "relaxation_energy_eV": 1.18, "mean_phonon_energy_meV": 46, "huang_rhys_factor": 25.6, "classical_barrier_to_nonradiative_capture_eV": 0.35, "emission_peak_if_radiative_eV": 1.28, "emission_width_at_300_K_eV": 0.65}}}}, "agreement": "This defect has no settled list of stable charges in HSE06 or DD-RSH-CAM, so the functionals aren't compared on those, or on whether it has donor or acceptor levels. Of the levels that can be compared, (−1/−2) differs most: r²SCAN, HSE06 and DD-RSH-CAM put it 48%, 42% and 57% of the way up their gaps, and differ by 15% of the gap. Levels that aren't settled in r²SCAN, HSE06 and DD-RSH-CAM are left out of this comparison, and may differ more. These results aren't independent: the hybrids start from r²SCAN's structures and spins, from each other's, or from their own with a further hole, and try no other charge, and r²SCAN takes HSE06's band edges. At a charge of +1 their spins differ, with a net moment of 1 μB in r²SCAN, 1 μB in HSE06 and 3 μB in DD-RSH-CAM. At a charge of 0 their spins differ, with a net moment of 0 μB in r²SCAN, 0 μB in HSE06 and 2 μB in DD-RSH-CAM.", "formation_energy_from_the_elements_in_mid_gap": {"about": "The guest comes from its element at 0 K, and any atom that it replaces returns to its own, so no compound limits their chemical potentials. The Fermi level is in the middle of HSE06's gap, and each method has its own lowest charge there. The elements have r²SCAN's structures and magnetic orders in each method, but for weak moments and moves worth under 0.05 eV, and any change that r²SCAN found in a larger supercell is added in each, unless the notes on HSE06 say otherwise. Unless it's noted otherwise, the r²SCAN and rev-vdW-DF2 values are VASP's, shifted by our DFT code's difference from it on single points in r²SCAN. The HSE06 value comes from the same code and supercells as its levels, with no dispersion forces. The rev-vdW-DF2 value comes from single points in VASP on r²SCAN's structures and spins, at each charge within 0.5 eV of the lowest in r²SCAN. HSE06's and rev-vdW-DF2's formation energies haven't been checked against measurements.", "r²SCAN": {"program": "VASP, shifted towards our DFT code", "charge": -2, "energy_eV": 2.44}, "HSE06": {"no_value": "It isn't settled in this method."}, "rev-vdW-DF2": {"program": "VASP, shifted towards our DFT code", "charge": -2, "energy_eV": 2.29}, "agreement": {"on_the_sign": "they agree", "spread_eV": 0.15, "spread_as_percent_of_the_mean_size": 6}}, "explaining_quantities": {"about": "These are for the first supercell, and the charges that came out stable, except those whose energy is only an estimate. Each functional relaxes from the last one's structure, and stops once it's predicted to gain under 8 meV more (16 in r²SCAN, after its first step), so distances may be a few hundredths of an Å off its own minimum, or still the last one's. One k-point can split bonds that should be equal, by as much as 6% for a soft centre in a narrow gap, and so a splitting of that size doesn't show a real distortion. A guest's move off its site may be false too. Orbitals are Kohn–Sham ones at the supercell's one k-point, which misses the band edges, and count from that functional's own valence-band top with no correction for the cell's charge, so they aren't transition levels. The nearest atoms needn't all be bonded.", "host_band_edges_on_r²SCAN's_structure_with_the_mean_potentials_aligned": {"r²SCAN": {"valence_band_top_eV": 0.0, "conduction_band_bottom_eV": 2.01}, "HSE06": {"valence_band_top_eV": -0.96, "conduction_band_bottom_eV": 2.31}}, "host_static_permittivity_in_r²SCAN_principal_values": [10.9, 10.9, 10.9], "r²SCAN": {"moments_and_shares": "within VASP's atomic spheres", "nearest_atoms_of_the_replaced_atom_Å": {"O": [2.04, 2.04, 2.08, 2.08, 2.11, 2.11]}, "by_charge": {"+1": {"is_settled": false, "nearest_atoms_Å": {"O": [2.25, 2.41, 2.42, 2.43, 2.65, 2.87]}, "guest_off_its_site_Å": 0.71, "largest_move_of_a_host_atom_Å": 2.44, "the_cell's_moment_μB": 1, "moment_on_the_guest_μB": 0.0, "highest_filled_orbital": {"eV": 0.28, "percent_on_the_guest": 2}, "lowest_empty_orbital": {"eV": 0.53, "percent_on_the_guest": 1}}, "0": {"nearest_atoms_Å": {"O": [2.31, 2.33, 2.34, 2.36, 2.37, 2.39]}, "guest_off_its_site_Å": 0.34, "largest_move_of_a_host_atom_Å": 0.92, "the_cell's_moment_μB": 0, "highest_filled_orbital": {"eV": 0.24, "percent_on_the_guest": 0}, "lowest_empty_orbital": {"eV": 2.76, "percent_on_the_guest": 0}}, "-1": {"nearest_atoms_Å": {"O": [2.3, 2.35, 2.36, 2.37, 2.42, 2.43]}, "guest_off_its_site_Å": 0.21, "largest_move_of_a_host_atom_Å": 0.49, "percent_of_the_trapped_carrier_on_the_guest": 6}, "-2": {"nearest_atoms_Å": {"O": [2.33, 2.33, 2.39, 2.39, 2.46, 2.46]}, "guest_off_its_site_Å": 0.18, "largest_move_of_a_host_atom_Å": 0.42, "the_cell's_moment_μB": 0, "highest_filled_orbital": {"eV": 0.49, "percent_on_the_guest": 2}, "lowest_empty_orbital": {"eV": 2.88, "percent_on_the_guest": 0}}}}, "HSE06": {"moments_and_shares": "Hirshfeld's and Voronoi's, in our DFT code", "nearest_atoms_of_the_replaced_atom_Å": {"O": [2.03, 2.03, 2.07, 2.07, 2.1, 2.1]}, "by_charge": {"+2": {"is_settled": false, "nearest_atoms_Å": {"O": [2.29, 2.44, 2.56, 2.59, 2.75, 2.91]}, "guest_off_its_site_Å": 2.1, "largest_move_of_a_host_atom_Å": 2.01, "the_cell's_moment_μB": 0, "highest_filled_orbital": {"eV": 0.2, "percent_on_the_guest": 0}, "lowest_empty_orbital": {"eV": 3.99, "percent_on_the_guest": 1}}, "0": {"is_settled": false, "nearest_atoms_Å": {"O": [2.3, 2.31, 2.33, 2.34, 2.35, 2.38]}, "guest_off_its_site_Å": 0.3, "largest_move_of_a_host_atom_Å": 0.94, "the_cell's_moment_μB": 0, "highest_filled_orbital": {"eV": 0.37, "percent_on_the_guest": 0}, "lowest_empty_orbital": {"eV": 4.06, "percent_on_the_guest": 0}}, "-1": {"is_settled": false, "nearest_atoms_Å": {"O": [2.3, 2.35, 2.37, 2.37, 2.42, 2.42]}, "guest_off_its_site_Å": 0.2, "largest_move_of_a_host_atom_Å": 0.52, "the_cell's_moment_μB": 1, "moment_on_the_guest_μB": 0.03, "highest_filled_orbital": {"eV": 0.46, "percent_on_the_guest": 1}, "lowest_empty_orbital": {"eV": 1.99, "percent_on_the_guest": 4}}, "-2": {"is_settled": false, "nearest_atoms_Å": {"O": [2.31, 2.31, 2.37, 2.37, 2.44, 2.44]}, "guest_off_its_site_Å": 0.17, "largest_move_of_a_host_atom_Å": 0.4, "the_cell's_moment_μB": 0, "highest_filled_orbital": {"eV": 0.54, "percent_on_the_guest": 2}, "lowest_empty_orbital": {"eV": 4.18, "percent_on_the_guest": 0}}}}, "DD-RSH-CAM": {"moments_and_shares": "Hirshfeld's and Voronoi's, in our DFT code", "nearest_atoms_of_the_replaced_atom_Å": {"O": [2.01, 2.02, 2.06, 2.06, 2.09, 2.09]}, "by_charge": {"+3": {"is_settled": false, "nearest_atoms_Å": {"O": [2.36, 2.42, 2.53, 2.56, 2.81, 3.1]}, "guest_off_its_site_Å": 1.58, "largest_move_of_a_host_atom_Å": 2.35, "the_cell's_moment_μB": 1, "moment_on_the_guest_μB": 0.01, "highest_filled_orbital": {"eV": 0.0, "percent_on_the_guest": 0}, "lowest_empty_orbital": {"eV": 4.17, "percent_on_the_guest": 2}}, "+2": {"is_settled": false, "nearest_atoms_Å": {"O": [2.26, 2.44, 2.56, 2.58, 2.75], "Zn": [2.91]}, "guest_off_its_site_Å": 2.09, "largest_move_of_a_host_atom_Å": 1.99, "the_cell's_moment_μB": 0, "highest_filled_orbital": {"eV": 0.24, "percent_on_the_guest": 0}, "lowest_empty_orbital": {"eV": 5.49, "percent_on_the_guest": 1}}, "0": {"is_settled": false, "nearest_atoms_Å": {"O": [2.34, 2.35, 2.36, 2.36, 2.37, 2.37]}, "guest_off_its_site_Å": 0.14, "largest_move_of_a_host_atom_Å": 0.45, "the_cell's_moment_μB": 2, "moment_on_the_guest_μB": 0.08, "highest_filled_orbital": {"eV": 0.13, "percent_on_the_guest": 1}, "lowest_empty_orbital": {"eV": 4.24, "percent_on_the_guest": 5}}, "-1": {"is_settled": false, "nearest_atoms_Å": {"O": [2.29, 2.35, 2.36, 2.37, 2.38, 2.42]}, "guest_off_its_site_Å": 0.14, "largest_move_of_a_host_atom_Å": 0.47, "the_cell's_moment_μB": 1, "moment_on_the_guest_μB": 0.04, "highest_filled_orbital": {"eV": 0.5, "percent_on_the_guest": 2}, "lowest_empty_orbital": {"eV": 4.36, "percent_on_the_guest": 6}}, "-2": {"is_settled": false, "nearest_atoms_Å": {"O": [2.31, 2.31, 2.36, 2.36, 2.44, 2.44]}, "guest_off_its_site_Å": 0.15, "largest_move_of_a_host_atom_Å": 0.4, "the_cell's_moment_μB": 0, "highest_filled_orbital": {"eV": 0.63, "percent_on_the_guest": 3}, "lowest_empty_orbital": {"eV": 5.68, "percent_on_the_guest": 0}}}}}, "structure": {"host": {"relaxed_in": "r²SCAN", "relaxed_by": "our DFT code", "cell": {"a": 6.133, "c": 8.615}, "sites": [["Zn", "4a", 0, 0.225, 0], ["Zn", "4c", 0.2538, 0.2538, 0.375], ["Sn", "4b", 0.5, 0.2339, 0], ["O", "8d", 0.0103, 0.2554, 0.7561], ["O", "8d", 0.2574, 0.4776, 0.9901]], "starting_structure": "a calculated one from the Alexandria database"}, "defect_in_r²SCAN": {"supercell_vectors_Å": [[6.133, 6.133, -8.615], [6.133, -6.133, -8.615], [-6.133, 6.133, -8.615]], "the_16_nearest_atoms_from_the_guest_by_charge_Å": {"+1, not settled": [["O", 2.02, -0.98, 0.17], ["O", -0.15, 0.77, -2.27], ["O", 0.39, 0.71, 2.28], ["O", -1.68, 1.62, 0.67], ["O", 1.64, 2.08, 0.05], ["O", -1.11, 2.64, -0.17], ["Zn", 1.97, -0.72, 2.2], ["Zn", -1.64, -0.6, -2.54], ["O", 0.05, -2.22, -2.19], ["Zn", 1.8, -2.41, -1.09], ["Zn", 3.15, 0.63, -0.04], ["O", 0.28, -2.34, 2.24], ["Zn", -3.2, 0.74, -0.19], ["Sn", 1.72, 2.27, 2.07], ["Sn", -1.41, 2.36, -2.24], ["Zn", -1.32, 0.81, 3.26]], "0": [["O", -1.82, 1.4, -0.28], ["O", 1.89, 1.35, 0.15], ["O", -0.68, -2.24, -0.14], ["O", 0.83, -2.21, 0.0], ["O", 0.34, -0.17, 2.34], ["O", -0.18, -0.15, -2.38], ["Sn", 1.77, 1.32, 2.21], ["Sn", -1.62, 1.32, -2.32], ["Zn", -3.12, -0.15, -0.18], ["Zn", -1.43, -1.74, -2.25], ["Zn", 1.59, -1.74, 2.15], ["Zn", 3.21, -0.16, 0.03], ["Zn", -1.49, 2.86, 1.02], ["Zn", 1.61, 2.82, -1.13], ["Zn", -1.41, -0.21, 3.23], ["O", 0.19, 2.77, 2.2]], "-1": [["O", 1.83, -1.4, 0.13], ["O", -1.82, -1.47, -0.22], ["O", 0.29, 0.33, 2.32], ["O", -0.23, 0.32, -2.34], ["O", 1.68, 1.74, 0.09], ["O", -1.67, 1.76, -0.15], ["Zn", 1.79, -1.2, 2.15], ["Zn", 3.06, 0.15, -0.03], ["Zn", -1.67, -1.15, -2.32], ["Zn", -3.07, 0.23, -0.08], ["Sn", 1.68, 1.83, 2.13], ["Sn", -1.6, 1.85, -2.18], ["Zn", 1.61, -2.83, -1.09], ["Zn", -1.53, -2.93, 1.09], ["Zn", -1.43, 0.35, 3.23], ["O", 0.12, -2.82, 2.19]], "-2": [["O", -1.83, -1.43, -0.16], ["O", 1.83, -1.43, 0.16], ["O", -0.26, 0.31, -2.35], ["O", 0.26, 0.31, 2.35], ["O", 1.71, 1.76, 0.13], ["O", -1.71, 1.77, -0.13], ["Zn", -1.73, -1.23, -2.17], ["Zn", 1.73, -1.23, 2.17], ["Zn", -3.04, 0.13, -0.01], ["Zn", 3.04, 0.12, 0.02], ["Sn", -1.65, 1.8, -2.16], ["Sn", 1.65, 1.8, 2.16], ["Zn", 1.56, -2.86, -1.06], ["Zn", -1.56, -2.86, 1.07], ["Zn", 1.46, 0.31, -3.24], ["Zn", -1.46, 0.31, 3.24]]}}}, "notes": {"on all the methods": ["Charges from +4 to −2 were calculated, in a supercell of 112 atoms whose images lie 12.2 Å apart. There, at one mean-value k-point, away from Γ, VASP relaxed 99 defect structures with PBEsol, and then, with r²SCAN, the best at each charge that the defect held. A relaxation stops, often at its first step in the second functional, once it is predicted to gain under 4 meV more in the first or 8 meV in the second (16 after its first step), and that gain is counted. One that runs out of steps may have up to 50 meV left. The size correction (after Kumagai and Oba) uses a static permittivity of 10.9. Of the structures in PBEsol, 40 began from random distortions, at charges of +2, +1, 0 and −2, and 14 of these came to no usable end. Where PBEsol left other forms near the best there, the lowest few were relaxed in r²SCAN too. Last, six in PBEsol began from the best structure of a nearby charge. That stage found no clearly lower state that is counted.", "At a charge of 0 at least one starting structure didn't settle, or moved atoms too far out for this cell, and is left out.", "Only the nearest neighbours are listed, so longer bonds may be left out.", "Every value leaves out spin–orbit coupling, which in r²SCAN hardly changes the host's gap.", "The host was relaxed with its symmetry kept. On a coarser k-mesh that both codes took, VASP's gap with the supercell's PAW files differs from our DFT code's in HSE06 by −0.052 eV (−1.6%), and in DD-RSH-CAM by −0.070 eV (−1.5%). The conduction-band bottom is set by our DFT code's gap, so depths below it from VASP's cells would change by as much against VASP's own.", "DD-RSH-CAM's share of exact exchange comes from the electronic permittivity in r²SCAN, and wasn't made self-consistent. Fitted to the screening in the random-phase approximation on r²SCAN's bands, its inverse range is 1.46 Å⁻¹.", "The search can still miss a lower structure. In 91 settled defects of a random sample, twelve further random starting structures at each charge that they held lowered the least energy at some Fermi level by over 0.1 eV in 11, in r²SCAN's first supercell. The median of those falls was 0.4 eV (17% of the gap), and the largest 1.9 eV. Counting unstable charges too, 27 of 424 states fell by over 0.1 eV. This record's values include no such further random structures.", "To scale any error here, 0.1 eV is 3.1% of this crystal's gap in HSE06. The tests and other runs of ours that the methods' notes cite mostly used earlier builds of the programs."], "on r²SCAN": ["Aligned by the mean electrostatic potential, HSE06's valence-band top lies 0.96 eV below r²SCAN's, and its conduction-band bottom 0.30 eV above r²SCAN's, whose gap is 2.01 eV with the supercell's settings. Unless it is said below, a deep level stays put while those edges move, so its depth changes by that edge's shift.", "With r²SCAN, VASP also relaxed the states that are stable or nearly so in a larger supercell, of 280 atoms whose images lie 16.2 Å apart, and corrected them likewise. That changed their energies by 0.00 eV at +1, −0.08 eV at 0, −0.01 eV at −1 with the hole trapped and −0.11 eV at −2. The results include those changes, while the structures and the relaxation that follows a capture are the first cell's. Any other charge takes the change of the nearest one that was repeated without a trapped carrier. Counting from the valence-band top, the first cell alone gave (+1/0) at 0.56 eV; (0/−1) unsettled at 0.78 eV; (−1/−2) at 1.68 eV. Not all of that is settled.", "The level (0/−1) isn't settled, since if the localised hole comes out too deep, it comes out too near the valence band. The crossing (0/−2) doesn't depend on that, and lies 1.22 eV above the valence-band top. At the level (−1/−2) the hole is localised on a single O (one with 1 Sr and 3 Zn neighbours). Its energy is taken from the orbital that it empties, in the distorted cell with that orbital filled, since r²SCAN would spread it out, and moves with the valence-band top from r²SCAN to HSE06.", "At a charge of −2, it has 6 O at 2.33 to 2.46 Å, where Sn had 6 O at 2.03 to 2.11 Å. At a charge of 0, it has 6 O at 2.31 to 2.39 Å, where Sn had 6 O at 2.03 to 2.11 Å, and lies 0.3 Å off the site, and 2 O atoms have moved 0.9 Å off their sites, and two O have formed a bond of 1.52 Å. At a charge of +1, with one unpaired electron and 51% of the atoms' spin on three O, it has 5 O at 2.25 to 2.65 Å, where Sn had 6 O at 2.03 to 2.11 Å (of which 1 O is now 2.87 Å away), and lies 0.7 Å off the site, and one O atom has moved 2.4 Å off its site, and two O have formed a bond of 1.44 Å. At a charge of −1 the defect has the localised hole. 62% of its orbital is on one O, with 14% on another O nearby. The first O's 3 bonds to Zn, of 1.90 to 2.02 Å, lengthen by between 0.09 and 0.14 Å, and its bond to Sr, of 2.33 Å, lengthens by 0.02 Å.", "These energies put the crystal 7 meV per atom above its competing phases of other formulas, which is within the functional's error, so it is taken as level with them, which narrows the chemical potentials' range or fixes them.", "At a charge of −1 the defect can capture an electron from the conduction-band bottom, which frees 1.69 eV. The atoms then move, by 2.2 amu^½ Å in mass-weighted distance, and give 0.79 eV to phonons, so the emission peaks at 0.90 eV. Of that relaxation, 0.26 eV is the correction for the cell's size, mostly for the ions' polarisation beyond it. The motion and its forces are only those within the cell. By the forces that set off that motion, the phonons' mean energy is 51 meV, and so the Huang–Rhys factor is 16. That makes the band 0.47 eV wide at half its height in the cold, and 0.54 eV at 300 K. The two states' parabolas cross 0.25 eV up, which is the classical barrier to capture without light. Any error in HSE06's gap passes into these energies. Stiff modes rule the phonons' mean energy, so the Huang–Rhys factor is a lower bound. In our tests of an earlier version of this method in GaN, emission peaks were 0.15 to 0.9 eV too low, or 4 to 26% of its gap.", "These further numbers aren't settled. A state at a charge of +2 isn't counted, since this method can't put a further, loosely held hole on the same footing as the trapped first one. If it is counted, then by r²SCAN's own states, at +3, +2, +1, 0, −1 and −2, without the trapped one, (+2/0) lies 0.58 eV above the valence-band top.", "At a charge of +1, but for the move of the valence-band top to HSE06's, holes are bound hardly more deeply than in the perfect crystal, if at all, and may lie on the host. So that charge isn't counted. By this method a hole also traps itself in the perfect crystal, by 0.42 eV, so no more than the rest of its depth binds it to the defect. Whether a charge more positive than 0 is stable isn't known, since that turns on an energy that this method can't give.", "These numbers aren't settled, and are only for information. With the Fermi level at the valence-band top, the formation energy came out at 5.04 eV at a charge of +1. Counted from the valence-band top, the runs put the level (+1/0) at 0.48 eV and the level (0/−1) at 0.85 eV.", "O₂ is taken as no richer than at 1000 K and 1 bar, and all else is at 0 K.", "HSE06 often makes so wide a gap too narrow, by a few tenths of an eV or, in the widest, by over 2 eV, so levels may lie further from one edge or both than is given, and one just inside the true gap may be missed. The edges' error also passes into the formation energies of charged states, and of those with a shallow or localised carrier.", "The chemical potentials rest on energies at 0 K in r²SCAN, by our DFT code, of the elements, the host and any competing phases, each relaxed within its symmetry and searched for lower magnetic states in small cells. Those phases were picked from lists of known and predicted crystals by earlier calculations and learned potentials' estimates, so one may have been missed. Unmeasured cells that seem to be only the host with a little of the guest weren't counted.", "Between the charges +1 and 0 this Sr's Bader charge changes by only 0.04 e, so the carriers that make that difference probably lie mostly on the host's atoms.", "Between the charges 0 and −2 this Sr's Bader charge changes by only 0.01 e, so the carriers that make that difference probably lie mostly on the host's atoms.", "This Sr has no valence electron left to give once the defect's charge is −2, so at 0 the further holes are on the host's atoms."], "on HSE06": ["Our DFT code then relaxed the perfect cell and eight of the defect's structures in HSE06, on the same lattice. The perfect cell's atoms moved by up to 0.02 Å, which gained 0.13 eV, and the defect's structures were given the same moves beforehand. The valence-band top and the gap of 3.31 eV are HSE06's by our DFT code for the crystal's own cell, whose atoms were relaxed likewise, but on a k-mesh and with its symmetry kept. That widened the gap by 0.04 eV.", "The study in r²SCAN has these doubts. At a charge of +1, but for the move of the valence-band top to HSE06's, holes are bound hardly more deeply than in the perfect crystal, if at all, and may lie on the host. So that charge isn't counted. By this method a hole also traps itself in the perfect crystal, by 0.42 eV, so no more than the rest of its depth binds it to the defect. Whether a charge more positive than 0 is stable isn't known, since that turns on an energy that this method can't give. The hybrid started only from its structures and what those became in the other hybrid, so a level beside a charge of +1 isn't settled here either.", "At each structure's end our DFT code searched for a lower electronic state, with the net spin free. The atoms were held in that search, so it can miss a state that is lower only once they have moved. For the states that count it found none more than 0.03 eV lower.", "At a charge of −1 the defect was also relaxed from the structure and spin that it first had in DD-RSH-CAM, which gave no clearly lower state that it holds tightly.", "With r²SCAN, VASP also relaxed the states that are stable or nearly so in a larger supercell, of 280 atoms whose images lie 16.2 Å apart, and corrected them likewise. That changed their energies by 0.00 eV at +1, −0.08 eV at 0, −0.01 eV at −1 and −0.11 eV at −2. HSE06 wasn't run in that cell, and its energies at those charges are given the same changes. Any other charge takes the change of the nearest one that was repeated without a trapped carrier. Where its own hole is spread and not trapped, that state takes the change of the one without it.", "As the Fermi level rises through the gap, the defect's charge seems to go from +2 to 0, then −1, then −2. (+2/0) isn't settled, and came out 0.71 eV above the valence-band top and 2.60 eV below the conduction-band bottom. It takes more than one electron at once (negative U), and there the charge +1 lies 0.41 eV higher. (0/−1) lies 1.32 eV above the valence-band top and 1.99 eV below the conduction-band bottom. (−1/−2) lies 1.40 eV above the valence-band top and 1.91 eV below the conduction-band bottom.", "Counting from the valence-band top, the study from r²SCAN's energies, in HSE06's gap of 3.27 eV on r²SCAN's structure, has (+1/0) at 0.48 eV; (0/−1) unsettled at 0.85 eV; (−1/−2) at 1.58 eV. That study's energy at a charge of −1 isn't plain r²SCAN's, whose self-interaction tends to spread a carrier. The trapped hole's energy is taken from its orbital, as calculated in the same structure without that carrier. Not all of that study's levels are settled.", "At a charge of −2, it has 6 O at 2.31 to 2.44 Å, where Sn had 6 O at 2.02 to 2.10 Å. At a charge of −1, with one unpaired electron and 73% of the atoms' spin on one O, it has 6 O at 2.30 to 2.42 Å, where Sn had 6 O at 2.02 to 2.10 Å. At a charge of 0, it has 6 O at 2.30 to 2.38 Å, where Sn had 6 O at 2.02 to 2.10 Å, and lies 0.3 Å off the site, and 2 O atoms have moved 0.9 Å off their sites, and two O have formed a bond of 1.48 Å. At a charge of +2, it has 5 O at 2.29 to 2.75 Å, where Sn had 6 O at 2.02 to 2.10 Å (of which 4 O are now 2.91 to 4.23 Å away), and lies 2.1 Å off the site, and one O atom has moved 2.0 Å off its site, and two O have formed a bond of 1.38 Å.", "The defect's own relaxation in HSE06 gained 0.72 eV at +3, 1.66 eV at +2, 0.46 eV at +1, 0.04 eV at 0, 0.05 eV at −1 and 0.02 eV at −2. With self-interaction taken out, the study in r²SCAN traps a hole 1.58 eV from the valence-band top, at a charge of −1. Methods can differ by half an eV or more on such a carrier, even on one structure.", "At a charge of −1 the defect can capture an electron from the conduction-band bottom, which frees 1.91 eV. The atoms then move, by 3.0 amu^½ Å in mass-weighted distance, and give 1.10 eV to phonons, so the emission peaks at 0.81 eV. Of that relaxation, 0.27 eV is the correction for the cell's size, mostly for the ions' polarisation beyond it. The motion and its forces are only those within the cell. By the forces that set off that motion, the phonons' mean energy is 48 meV, and so the Huang–Rhys factor is 23. That makes the band 0.54 eV wide at half its height in the cold, and 0.63 eV at 300 K. The two states' parabolas cross 0.15 eV up, which is the classical barrier to capture without light. Any error in HSE06's gap passes into these energies. Stiff modes rule the phonons' mean energy, so the Huang–Rhys factor is a lower bound. This hybrid's light, as it's calculated here, wasn't checked against measurement.", "The charge −1 is stable by only 0.04 eV, which is within this method's error, so it may not be stable at all. HSE06 often makes so wide a gap too narrow, by a few tenths of an eV or, in the widest, by over 2 eV, so levels may lie further from one edge or both than is given, and one just inside the true gap may be missed.", "The search can miss holes that are trapped on separate anions, and the hybrid was given a further start for them only where its notes say so, on one choice of atoms. So a state with several holes may lie lower than any here, by some tenths of an eV or more, which would move or add levels on the valence band's side.", "At a charge of +2, some of the holes are in a bond between the host's own O atoms. In HSE06 the lowest such bond that we found in the perfect crystal, calculated likewise, has its own level (+2/0) 0.03 eV above the valence-band top. The perfect crystal wasn't tried with several such bonds, which may attract each other, so a level at which a second one forms may still be the host's.", "At a charge of +2 it has moved so far that it is really an interstitial beside a vacancy.", "This Sr has no valence electron left to give once the defect's charge is −2, so at 0 and +2 the further holes are on the host's atoms."], "on DD-RSH-CAM": ["Our DFT code then relaxed the perfect cell and nine of the defect's structures in DD-RSH-CAM, on the same lattice. The perfect cell's atoms moved by up to 0.04 Å, which gained 0.55 eV, and the defect's structures were given the same moves beforehand. The valence-band top and the gap of 4.78 eV are DD-RSH-CAM's by our DFT code for the crystal's own cell, whose atoms were relaxed likewise, but on a k-mesh and with its symmetry kept. That widened the gap by 0.08 eV. DD-RSH-CAM's share of exact exchange falls from 100% at short range to 24% at long range, which is the inverse of the crystal's electronic permittivity, and is half way between at 0.3 Å.", "The study in r²SCAN has these doubts. At a charge of +1, but for the move of the valence-band top to HSE06's, holes are bound hardly more deeply than in the perfect crystal, if at all, and may lie on the host. So that charge isn't counted. By this method a hole also traps itself in the perfect crystal, by 0.42 eV, so no more than the rest of its depth binds it to the defect. Whether a charge more positive than 0 is stable isn't known, since that turns on an energy that this method can't give. But for a further hole, the hybrid started only from its structures, so a level beside a charge of +1 isn't settled here either.", "At a charge of +3 the last holes include some on the host's atoms, up to 3.8 Å from the guest. Their level of 1.26 eV is hardly deeper, if at all, than that of a hole in the perfect crystal, which we estimate at 1.23 eV. So that charge isn't counted. Whether a charge more positive than +2 is stable isn't known.", "At each structure's end our DFT code searched for a lower electronic state, with the net spin free. The atoms were held in that search, so it can miss a state that is lower only once they have moved. For the states that count it found none more than 0.03 eV lower.", "At a charge of 0 the defect was also relaxed from this hybrid's state at a charge of −1, with a further hole put on another O nearby, which gave the state that counts, whose gain on relaxing is from there. It takes the larger supercell's change at −1, whatever is said of its own charge. At a charge of +1 the defect was also relaxed from this hybrid's state at a charge of 0, with a further hole put on another O nearby, which gave the state that counts, whose gain on relaxing is from there. It takes the larger supercell's change at 0, whatever is said of its own charge.", "With r²SCAN, VASP also relaxed the states that are stable or nearly so in a larger supercell, of 280 atoms whose images lie 16.2 Å apart, and corrected them likewise. That changed their energies by 0.00 eV at +1, −0.08 eV at 0, −0.01 eV at −1 and −0.11 eV at −2. DD-RSH-CAM wasn't run in that cell, and its energies at those charges are given the same changes. Any other charge takes the change of the nearest one that was repeated without a trapped carrier. Where its own hole is spread and not trapped, that state takes the change of the one without it.", "As the Fermi level rises through the gap, the defect's charge seems to go from +3 to +2, then 0, then −1, then −2. (+3/+2) isn't settled, and came out 1.26 eV above the valence-band top and 3.52 eV below the conduction-band bottom. (+2/0) isn't settled, and came out 1.54 eV above the valence-band top and 3.23 eV below the conduction-band bottom. It takes more than one electron at once (negative U), and there the charge +1 lies 0.11 eV higher. (0/−1) lies 2.45 eV above the valence-band top and 2.32 eV below the conduction-band bottom. (−1/−2) lies 2.73 eV above the valence-band top and 2.05 eV below the conduction-band bottom.", "Counting from the valence-band top, the study from r²SCAN's energies, in HSE06's gap of 3.3 eV, has (+1/0) at 0.48 eV; (0/−1) unsettled at 0.85 eV; (−1/−2) at 1.58 eV. That puts (+1/0) 2.79 eV and (−1/−2) 1.69 eV below HSE06's conduction-band bottom. That study's energy at a charge of −1 isn't plain r²SCAN's, whose self-interaction tends to spread a carrier. The trapped hole's energy is taken from its orbital, as calculated in the same structure without that carrier. Not all of that study's levels are settled.", "At a charge of −2, it has 6 O at 2.31 to 2.44 Å, where Sn had 6 O at 2.01 to 2.09 Å. At a charge of −1, with one unpaired electron and 87% of the atoms' spin on one O, it has 6 O at 2.29 to 2.42 Å, where Sn had 6 O at 2.01 to 2.09 Å. At a charge of 0, with two unpaired electrons and 87% of the atoms' spin on two O, it has 6 O at 2.34 to 2.37 Å, where Sn had 6 O at 2.01 to 2.09 Å. At a charge of +2, it has 5 O at 2.26 to 2.75 Å, where Sn had 6 O at 2.01 to 2.09 Å (of which 4 O are now 2.94 to 4.23 Å away), and lies 2.1 Å off the site, and one O atom has moved 2.0 Å off its site, and two O have formed a bond of 1.38 Å. At a charge of +3, with one unpaired electron and 92% of the atoms' spin on four O, it has 5 O at 2.36 to 2.81 Å, where Sn had 6 O at 2.01 to 2.09 Å (of which 2 O are now 3.49 to 3.80 Å away), and lies 1.6 Å off the site, and one O atom has moved 2.3 Å off its site, and two O have formed a bond of 1.28 Å.", "The defect's own relaxation in DD-RSH-CAM gained 1.86 eV at +3, 2.79 eV at +2, 0.87 eV at +1, 0.68 eV at 0, 0.68 eV at −1 and 0.03 eV at −2. With self-interaction taken out, the study in r²SCAN traps a hole 1.58 eV from the valence-band top, at a charge of −1. Methods can differ by half an eV or more on such a carrier, even on one structure.", "At a charge of −1 the defect can capture a hole from the valence-band top, which frees 2.45 eV. The atoms then move, by 3.2 amu^½ Å in mass-weighted distance, and give 1.18 eV to phonons, so the emission peaks at 1.28 eV. Of that relaxation, 0.29 eV is the correction for the cell's size, mostly for the ions' polarisation beyond it. The motion and its forces are only those within the cell. By the forces that set off that motion, the phonons' mean energy is 46 meV, and so the Huang–Rhys factor is 26. That makes the band 0.55 eV wide at half its height in the cold, and 0.65 eV at 300 K. The two states' parabolas cross 0.35 eV up, which is the classical barrier to capture without light. Any error in DD-RSH-CAM's gap passes into these energies. Stiff modes rule the phonons' mean energy, so the Huang–Rhys factor is a lower bound. This hybrid's light, as it's calculated here, wasn't checked against measurement.", "In our tests on oxides of Zn, Cd or main-group metals, DD-RSH-CAM's gap was usually wider than the measured one, in nine of them by 0.7 eV on average. So this gap may be too wide, and levels may lie nearer one edge or both than is given.", "The search can miss holes that are trapped on separate anions, and the hybrid was given a further start for them only where its notes say so, on one choice of atoms. So a state with several holes may lie lower than any here, by some tenths of an eV or more, which would move or add levels on the valence band's side.", "At a charge of +2, some of the holes are in a bond between the host's own O atoms. In DD-RSH-CAM the lowest such bond that we found in the perfect crystal, calculated likewise, has its own level (+2/0) 1.11 eV above the valence-band top. The perfect crystal wasn't tried with several such bonds, which may attract each other, so a level at which a second one forms may still be the host's.", "A further hole began with its spin parallel to the others. ", "At a charge of +2 it has moved so far that it is really an interstitial beside a vacancy.", "This Sr has no valence electron left to give once the defect's charge is −2, so at +2 the further holes are on the host's atoms."]}, "run_times": ["HSE06 single point, with a search for lower states, in our DFT code, 2 runs (112 atoms): 13 to 18 s each on one H100.", "HSE06 relaxation, with a search for lower states, in our DFT code, 9 runs (112 atoms): 19 to 89 s each on one H200.", "HSE06 band edges of the host in our DFT code (28 atoms): 30 s on 16 vCPUs (AMD EPYC).", "HSE06 relaxation of the host's own cell in our DFT code (28 atoms): 87 s on 8 vCPUs (AMD EPYC).", "HSE06 band edges of the host in our DFT code (28 atoms): 61 s on 8 vCPUs (AMD EPYC).", "HSE06 relaxation, with a search for lower states, in our DFT code (112 atoms): 73 s on one H100.", "DD-RSH-CAM single point, with a search for lower states, in our DFT code, 2 runs (112 atoms): 419 to 1,884 s each on 16 vCPUs (AMD EPYC, Intel Xeon).", "DD-RSH-CAM relaxation, with a search for lower states, in our DFT code, 3 runs (112 atoms): 544 to 4,717 s each on 16 vCPUs (AMD EPYC).", "DD-RSH-CAM band edges of the host in our DFT code (28 atoms): 41 s on 16 vCPUs (AMD EPYC).", "DD-RSH-CAM relaxation of the host's own cell in our DFT code (28 atoms): 169 s on 8 vCPUs (Intel Xeon).", "DD-RSH-CAM band edges of the host in our DFT code (28 atoms): 123 s on 8 vCPUs (AMD EPYC).", "DD-RSH-CAM relaxation, with a search for lower states, in our DFT code, 8 runs (112 atoms): 35 to 167 s each on one H200.", "HSE06 single point of a reference in our DFT code, 2 runs (1 to 2 atoms): 17 to 22 s each on 8 vCPUs (AMD EPYC).", "r²SCAN single point, with a search for lower states, in our DFT code, 5 runs (112 atoms): 38 to 268 s each on 16 vCPUs (AMD EPYC, Intel Xeon).", "r²SCAN single point of a reference in our DFT code, 2 runs (1 to 2 atoms): 3 s each on 8 vCPUs (AMD EPYC).", "G₀W₀ of the host in our DFT code (28 atoms): 31 s on 16 vCPUs (AMD EPYC).", "G₀W₀ of a doped supercell in our DFT code (112 atoms): 254 s on 16 vCPUs (Intel Xeon)."]}